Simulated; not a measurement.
{"formula": "Nb2CrPd9", "space_group": "P4/mmm", "property": "relaxed structure and formation energy", "method": {"name": "r²SCAN", "program": "dft", "known_error": "On magnetic metals in our tests, it missed measured formation enthalpies by 0.08 eV per atom and volumes by 2% on average. Its competing phases and elements may have used any of our builds. Put on one zero, their energies agreed within 0.13 meV per atom in nine of ten, but about one magnetic run in fifty ended in another state."}, "notes": ["A learned potential took the relaxation's first steps, and DFT finished it. No distortion of lower symmetry was looked for, except any that an order of spins or orbitals brings, so the crystal may be unstable against one.", "The hull is built from a list of measured and predicted phases of these elements, in the same method. Most of those were relaxed by a learned potential and then loosely by DFT, which in a few left the potential's cell as it was.", "In our tests the cohesive energies of 22 transition metals missed by 0.4 eV per atom on average, and a compound carries its elements' errors in proportion.", "The states at the Fermi level are averaged over about 0.1 eV.", "A label such as Pd1 counts that element's sites, in the structure's order.", "The formation energy is relative to bcc Nb, antiferromagnetic bcc Cr and fcc Pd (ferromagnetic in r²SCAN, unlike the real metal; the moments lower that metal by about 10 meV per Pd atom).", "Our list of phases has no other structure of this formula, so none was compared.", "r²SCAN puts the magnetic metals Cr, Fe and Co too low in energy beside many of their compounds, so one that has been made can seem unstable, most of all where that element is among its competing phases. In our tests, the formation energies of CoSb, Co₂P, Zr₂Co, HfCo₂, FeGe, FeSi and Cr₃Si lay about 0.1 to 0.2 eV per atom above measured ones, but those of Pt's alloys with Cr or Fe (CrPt₃, FePt, FePt₃ and Fe₃Pt) lay about as far below.", "r²SCAN can give a metal moments that are too large, or that the real one lacks, and can choose the wrong order."], "caution": "Some of these results are doubtful; see the notes after them.", "structure": {"cell": {"a": 3.929, "c": 11.807}, "sites": [["Nb", "2g", 0, 0, 0.3256], ["Cr", "1a", 0, 0, 0], ["Pd", "1c", 0.5, 0.5, 0], ["Pd", "2e", 0, 0.5, 0.5], ["Pd", "2h", 0.5, 0.5, 0.3369], ["Pd", "4i", 0, 0.5, 0.1711]], "relaxed_in": "r²SCAN", "before_relaxation": {"source": "a calculated one from the Alexandria database", "space_group": "P4/mmm", "cell": {"a": 3.961, "c": 11.906}, "sites": [["Nb", "2g", 0, 0, 0.3256], ["Cr", "1a", 0, 0, 0], ["Pd", "1c", 0.5, 0.5, 0], ["Pd", "2e", 0, 0.5, 0.5], ["Pd", "2h", 0.5, 0.5, 0.3362], ["Pd", "4i", 0, 0.5, 0.17]]}}, "values": {"formation_energy_eV_per_atom": -0.345, "energy_above_hull_meV_per_atom": 18, "cohesive_energy_eV_per_atom": 4.78, "band_gap_eV": 0.0, "states_at_fermi_level_per_eV_per_atom": 0.28, "unenhanced_sommerfeld_coefficient_mJ_per_K2_per_mol_of_atoms": 0.66, "density_g_per_cm3": 10.89, "volume_Å3_per_atom": 15.19, "magnetic_order": "ferromagnetic", "kind_of_order_is_decided_in_this_method": false, "net_moment_μB_per_formula_unit": 4.32, "dimensions_of_bonding": 3, "is_polar": false, "nearest_neighbours_Å": {"Nb–Pd": 2.68, "Pd–Pd": 2.75, "Cr–Pd": 2.78}, "neighbours": {"Nb": "12 Pd (4 at 2.68, 4 at 2.78 and 4 at 2.85 Å) [cuboctahedron]", "Cr": "12 Pd (4 at 2.78 and 8 at 2.82 Å) [cuboctahedron]", "Pd1": "4 Cr at 2.78 Å and 8 Pd at 2.82 Å [cuboctahedron]", "Pd2": "8 Pd (4 at 2.75 and 4 at 2.78 Å) and 4 Nb at 2.85 Å [cuboctahedron]", "Pd3": "8 Pd (4 at 2.75 and 4 at 2.77 Å) and 4 Nb at 2.78 Å [cuboctahedron]", "Pd4": "2 Nb at 2.68 Å, 8 Pd (2 at 2.77, 4 at 2.78 and 2 at 2.82 Å) and 2 Cr at 2.82 Å [cuboctahedron]"}, "shortest_distances_of_other_pairs_Å": {"Nb–Cr": 3.84, "Nb–Nb": 3.93, "Cr–Cr": 3.93}, "lowest_mixture_of_other_formulas": [{"formula": "NbCrPd6", "space_group": "P4/mmm", "share_of_atoms": 0.667, "formation_energy_eV_per_atom": -0.325, "structure_is_from": "Alexandria"}, {"formula": "NbPd3", "space_group": "Pmmn", "share_of_atoms": 0.333, "formation_energy_eV_per_atom": -0.442, "structure_is_from": "the Materials Project"}], "energy_above_that_mixture_meV_per_atom": 18}, "notes_on_the_results": {"notes": ["The magnetic order is undecided, since the lowest states are too close to rank with confidence."]}, "run_times": {"relaxation_and_ground_state": ["The learned potential PET-OMat, first guess at the structure, which DFT may not use (12 atoms): 10 s on 4 vCPUs (AMD EPYC).", "r²SCAN single point, 2 runs (12 atoms, spin-polarised): 15 s (50 k-points) and 36 s (256 k-points, light settings) on 4 vCPUs (Intel Xeon).", "r²SCAN single point, 10 runs (spin-polarised): from 10 s (12 atoms, 512 k-points, light settings) to 91 s (48 atoms, 128 k-points, light settings) on 16 vCPUs (AMD EPYC), summing to 4.0 min.", "r²SCAN relaxation (12 atoms, 196 k-points, spin-polarised, 5 steps): 12 s on 16 vCPUs (AMD EPYC).", "r²SCAN single point with band energies (12 atoms, 588 k-points, bands at 126 k-points, spin-polarised): 25 s on 16 vCPUs (AMD EPYC).", "Together these used 77 vCPU-minutes."]}}